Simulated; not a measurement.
{"formula": "Si3N4", "space_group": "Fd-3m", "property": "relaxed structure and ground state", "method": {"name": "MS2", "program": "VASP 6.6.1", "in_general": "The crystal is relaxed with density functional theory in VASP, a plane-wave PAW code, using MS2, a meta-GGA functional, with spin. DFT starts from a learned potential's guess (PET-MAD or PET-OMat) where that lies near the starting structure, and from the starting structure too where the guess goes far. A few collinear magnetic orders are tried wherever a moment survives, and the relaxation keeps the starting symmetry unless such an order lowers it. All this is at 0 K, for perfectly ordered crystals, without zero-point energy, spin–orbit coupling, a Hubbard U or long-range dispersion forces. VASP gives the energies, forces and stresses, and our own optimiser moves the atoms and the cell, with the stress corrected for the finite cutoff. In our tests, runs on one structure settled in states up to 0.17 eV per atom apart, and volumes were up to 8% too small."}, "values": {"volume_Å3_per_atom": 8.22, "density_g_per_cm3": 4.05, "formation_energy_eV_per_atom": -1.025, "band_gap_eV": 3.86, "least_direct_gap_eV": 3.9, "magnetic_order": "none"}, "structure": {"origin_choice": 2, "cell": {"a": 7.722}, "sites": [["Si", "8a", 0.125, 0.125, 0.125], ["Si", "16d", 0.5, 0.5, 0.5], ["N", "32e", 0.2576, 0.2576, 0.2576]], "relaxed_in": "MS2", "starting_structure": "a calculated one from the Open Quantum Materials Database", "before_relaxation": {"space_group": "Fd-3m", "origin_choice": 2, "cell": {"a": 7.747}, "sites": [["Si", "8a", 0.125, 0.125, 0.125], ["Si", "16d", 0.5, 0.5, 0.5], ["N", "32e", 0.2574, 0.2574, 0.2574]]}}, "notes_on_the_results": {"notes": ["Relaxed Si₃N₄: space group Fd-3m, 14 atoms in the primitive cell, 8.22 Å³ per atom, 4.05 g/cm³", "Neighbours: Si1 has 4 N at 1.77 Å [SiN₄ tetrahedron]. Si2 has 6 N at 1.87 Å [SiN₆ octahedron, angles 86 to 94°]. N has 4 Si (1 at 1.77 and 3 at 1.87 Å). The shortest Si–Si distance is 2.73 Å.", "Formation energy: −1.025 eV per atom, from Si (space group Fd-3m) and N₂ molecules.", "Magnetism: no moments survive from a start with parallel spins.", "Band gap (MS2): 3.86 eV, indirect, from a point near k = (0.33, 0.33, 0) to Γ. The least direct gap is 3.90 eV, at Γ. Here k is in the reciprocal axes of the conventional cell."]}, "run_times": {"this_calculation": ["VASP, MS2 single point, 2 runs (14 atoms): 58 s (6×6×6 k-mesh) and 65 s (4×4×4 k-mesh, spin-polarised, light settings) on 4 vCPUs (AMD EPYC).", "The learned potential PET-OMat, finite-difference Hessian to precondition DFT's relaxation (14 atoms): 11 s on 4 vCPUs (AMD EPYC).", "VASP, MS2 relaxation (14 atoms, 4×4×4 k-mesh, 3 steps): 1.8 min on 4 vCPUs (AMD EPYC).", "VASP, MS2 single point with band energies (14 atoms, 5×5×5 k-mesh, bands at 44 k-points): 3.0 min on 4 vCPUs (AMD EPYC).", "Together these used 28 vCPU-minutes."]}}